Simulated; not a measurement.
{"formula": "Sr3Sc2HfAs6", "space_group": "C2/m", "property": "electric field gradients and quadrupole couplings", "method": {"name": "r²SCAN+rVV10", "program": "dft", "known_error": "In our tests on 74 crystals, 83 quadrupole couplings of various elements lay typically 10% from the measured ones, and within 25% four times in five, though small ones can be far off."}, "notes": ["The gradients are for atoms at rest. Vzz is the tensor's principal value of largest size. A coupling is the size of eQVzz/h, for the isotope's tabulated quadrupole moment Q (Stone, IAEA, INDC(NDS)-0833, 2021). A site's number counts its element's sites in the structure's order.", "Spin–orbit coupling is left out, which can move the gradients at and beside Hf. In our tests it moved some heavy elements' by next to nothing, and Bi's in Bi₂Se₃ by over half."], "caution": "Some of these results are doubtful; see the notes after them.", "structure": {"cell": {"a": 7.01, "b": 12.158, "c": 7.375, "beta": 108.54}, "sites": [["Sr", "2a", 0, 0, 0], ["Sr", "4g", 0, 0.332, 0], ["Sc", "4h", 0, 0.1664, 0.5], ["Hf", "2d", 0, 0.5, 0.5], ["As", "4i", 0.241, 0, 0.7097], ["As", "8j", 0.2341, 0.3355, 0.7091]], "relaxed_in": "r²SCAN+rVV10", "starting_structure": "a calculated one from the Alexandria database"}, "values": {"sites": {"Sr1": {"Vzz_1e21_V_per_m2": -1.7, "asymmetry": 0.88, "isotope": "87Sr", "quadrupole_coupling_size_MHz": 12.6, "highest_NQR_line_MHz": 1.96}, "Sr2": {"Vzz_1e21_V_per_m2": -1.6, "asymmetry": 0.31, "isotope": "87Sr", "quadrupole_coupling_size_MHz": 11.8, "highest_NQR_line_MHz": 1.95}, "Sc": {"Vzz_1e21_V_per_m2": -0.12, "asymmetry": 0.03, "isotope": "45Sc", "quadrupole_coupling_size_MHz": 0.65, "highest_NQR_line_MHz": 0.139}, "Hf": {"Vzz_1e21_V_per_m2": null}, "As1": {"Vzz_1e21_V_per_m2": -0.98, "asymmetry": 0.86, "Vzz_axis": "at 67° to its shortest bond (to Hf)", "isotope": "75As", "quadrupole_coupling_size_MHz": 7.34, "highest_NQR_line_MHz": 4.09}, "As2": {"Vzz_1e21_V_per_m2": -0.95, "asymmetry": 0.74, "Vzz_axis": "at 69° to its shortest bond (to Hf)", "isotope": "75As", "quadrupole_coupling_size_MHz": 7.12, "highest_NQR_line_MHz": 3.87}}}, "ground_state": {"method": "r²SCAN+rVV10", "program": "dft", "energy_above_hull_meV_per_atom": 84, "magnetic_order": "none"}, "notes_on_the_results": {"notes": ["In 10²¹ V/m², Vzz comes out as +0.13 (asymmetry 0.57) at Hf. That isn't given as a value, since it changes much with the k-points.", "At As1, a coarser mesh of k-points changes the gradient by 7%.", "At As2, a coarser mesh of k-points changes the gradient by 6%.", "By Löwdin's projections, As1's p orbital along the axis of Vzz holds 1.33 electrons, and the two across it 1.32 each on average; As2's p orbital along the axis of Vzz holds 1.33 electrons, and the two across it 1.32 each on average. These counts move charge from anions to cations, so they compare only between sites with like neighbours, and to about 0.03 electron. In our tests an imbalance of under 0.2 electron followed the gradient poorly.", "At Sr1, Sr2 and Sc, a coarser mesh of k-points may change the gradient by up to a quarter, or by 0.04 × 10²¹ V/m² where it is small.", "Where the asymmetry is near 1, Vzz's sign and axis say little."]}, "run_times": {"this_property": ["r²SCAN+rVV10 single point with electric field gradients, 2 runs (12 atoms): 27 s (288 k-points) and 49 s (648 k-points) on 16 vCPUs (Intel Xeon).", "r²SCAN+rVV10 single point (12 atoms, 288 k-points): 52 s on 16 vCPUs (Intel Xeon).", "Together these used 34 vCPU-minutes."]}}